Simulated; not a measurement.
{"formula": "Bi0.2As1.8Te3", "space_group": "R-3m", "property": "random alloy", "of": {"alloy": "(Bi1-xAsx)2Te3", "x": 0.9}, "method": {"name": "r²SCAN+rVV10 on a special quasirandom cell of 75 atoms, at 0 K and without the entropy of mixing; the gap is HSE06's without spin–orbit coupling, self-consistent on one k-point, plus what a dense mesh adds in the end members, and with degenerate band edges averaged", "program": "The DFT code, and icet 4.0 for the arrangement", "known_error": "In our tests on 56 compounds of Tl, Pb or Bi, HSE06 without spin–orbit coupling missed the measured gap by 0.5 eV on average, and was usually too wide."}, "notes": ["A point with no name holds a band edge of an end member, and in the alloy may lie on a valley's slope.", "In our tests two codes' mixing energies differed by up to 1.3 meV per atom, which here would be 0.04 eV in the interaction parameter.", "The cell holds only 3 Bi atoms, so it is a rough stand-in for a random alloy.", "The distances are means over each shared site's 6 nearest atoms.", "The formation energy is relative to grey As, rhombohedral Bi and trigonal Te.", "Our list of phases has no other structure of this formula, so none was compared.", "Coordinates of k are in the reciprocal axes of the conventional cell."], "caution": "Some of these results are doubtful; see the notes after them.", "structure": {"cell": {"a": 4.096, "c": 30.619}, "sites": [[{"Bi": 0.1, "As": 0.9}, "6c", 0, 0, 0.3966], ["Te", "3a", 0, 0, 0], ["Te", "6c", 0, 0, 0.2176]], "relaxed_in": "r²SCAN+rVV10", "starting_structure": "one between the relaxed Bi2Te3 and As2Te3, both begun in the structure of Bi2Te3, which is a measured one from the Crystallography Open Database"}, "values": {"band_gap_eV": 0.78, "band_gap_with_spin_orbit_eV": null, "gap_type": null, "valence_top_at": "near k = (0, 0.13, 1.23)", "conduction_bottom_at": "near k = (0, 0.1, 1.18)", "least_direct_gap_eV": 0.8, "gaps_to_the_conduction_edge_at_other_points_eV": {"Γ": 0.85, "near k = (0.13, 0.13, 0)": 0.94, "zone-boundary point k = (0, 0.5, 1)": 1.07}, "bowing_at_this_x_eV": null, "end_members_gaps_in_this_structure_eV": {"Bi2Te3": 0.86, "As2Te3": 0.52}, "mixing_energy_meV_per_atom": 3.9, "interaction_parameter_eV_per_shared_site": 0.108, "formation_energy_eV_per_atom": -0.014, "density_g_per_cm3": 6.27, "volume_Å3_per_atom": 29.65, "volume_above_vegards_law_percent": 2.3, "mean_nearest_neighbour_distances_Å": {"Bi–Te": 3.12, "As–Te": 2.95}}, "ground_state": {"method": "r²SCAN+rVV10", "program": "dft", "energy_above_hull_meV_per_atom": 19}, "notes_on_the_results": {"notes": ["The gap lies 0.2 eV above the line between the end members', and may be too wide by about as much, since so small a cell lacks the larger clusters that would narrow it. The rise could instead come from a band edge that is a different state in each end member.", "The direct and indirect gaps are too close to tell which is the smaller.", "The gap with spin–orbit coupling has no value, since the coupling was calculated in r²SCAN+rVV10, whose gap is too small here, beside the coupling's strength in these elements, for its change to be carried over safely to HSE06.", "The bowing has no value, since the gap is in doubt. Taken as they stand, the gaps would give −2.18 eV.", "That figure is of the gap from near k = (0, 0.13, 1.23) to near k = (0, 0.1, 1.18), which is 1.19 eV in Bi2Te3 and 0.52 in As2Te3.", "Among measured and predicted phases the hull is of As2Te3 (C2/m) and another form of Bi2Te3 (R-3m), and lies 15 meV per atom below the end members in this structure, from which the mixing energy is taken.", "The structure is the supercell's average, in Bi2Te3's symmetry, and the atoms lie up to 0.48 Å from its sites. A learned potential took the relaxation's first steps, and DFT finished it."]}, "run_times": {"this_property": ["r²SCAN+rVV10 single point, 7 runs (5 atoms): from 10 s (100 k-points) to 25 s (100 k-points, spin-polarised) on 4 vCPUs, summing to 2.1 min.", "r²SCAN+rVV10 relaxation, 7 runs (5 atoms): from 28 s (64 k-points, 5 steps) to 67 s (121 k-points, 10 steps) on 4 vCPUs, summing to 5.2 min.", "r²SCAN+rVV10 relaxation, 3 runs: from 18 s (5 atoms, 338 k-points, 6 steps) to 54 min (75 atoms, 2×2×2 k-mesh, 12 steps) on 16 vCPUs, summing to 55 min.", "r²SCAN+rVV10 single point with band energies, 8 runs (5 atoms): from 8 s (144 k-points, bands at 23 k-points) to 20 s (144 k-points, bands at 94 k-points) on 4 vCPUs, summing to 2.0 min.", "r²SCAN+rVV10 single point with band energies (75 atoms, 1 k-point, bands at 16 k-points): 9.7 min on 16 vCPUs (Intel Xeon).", "r²SCAN+rVV10+SOC single point with band energies, 3 runs (5 atoms): from 28 s (100 k-points, bands at 6 k-points) to 45 s (15 k-points, bands at 8 k-points) on 4 vCPUs (Intel Xeon), summing to 1.8 min.", "r²SCAN+rVV10+SOC single point with band energies, 2 runs: 66 s (5 atoms, 100 k-points, with a search for the band edges) and 2.1 h (75 atoms, 1 k-point, bands at 2 k-points) on 16 vCPUs (Intel Xeon).", "The learned potential PET-MAD, first guess at the structure, which DFT may not use (5 atoms): 10 s on 4 vCPUs (Intel Xeon).", "The learned potential PET-MAD, relaxations of the shaken end members, with the choice of their supercell (75 atoms): 31 s on 4 vCPUs (Intel Xeon).", "HSE06 single point with band energies, 4 runs (5 atoms, bands at 8 k-points): from 76 s (100 k-points) to 2.0 min (15 k-points) on 16 vCPUs (Intel Xeon), summing to 6.2 min.", "icet and the learned potential PET-MAD, search for a special quasirandom structure, and its relaxation to start DFT from (75 atoms): 58 s on 4 vCPUs (Intel Xeon).", "HSE06 single point with unfolded bands (75 atoms, 1 k-point, bands at 5 k-points): 30 min on 32 vCPUs (AMD EPYC).", "HSE06 single point with unfolded bands (75 atoms, 1 k-point, bands at 1 k-point): 22 min on 60 vCPUs (Intel Xeon).", "Together these used 92 vCPU-hours.", "Of these, the runs added for a random alloy's supercell used 92 vCPU-hours.", "Its runs, timed or not, include those on its pure end members."]}}